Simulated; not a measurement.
{"material": "amorphous B₀.₈Mg₀.₂O₁.₂N₀.₁₃ on GaN", "family": "amorphous insulators on GaN and silicon carbide", "design": {"channel": "GaN", "host": "B", "guest": "Mg", "share": 0.2, "nitrogen": 0.1}, "what": "one periodic stack of amorphous B₀.₈Mg₀.₂O₁.₂N₀.₁₃ and GaN(0001), with two interfaces", "formula": "Ga120Mg12B49H18N129O81", "method": "Quenched from the melt with the learned potential PET-MAD, and partly relaxed in r²SCAN with the channel's inner planes held. The barriers use this stack's line-up, HSE06 edges for the channel, and dielectric-dependent PBE0 edges for the vibrating glass. The channel is two mirrored halves, whose backs are capped with hydrogen and face each other across a gap.", "check_against_measurements": {"summary": "Barriers for holes were compared with 18 photoemission values from three groups, mostly of simple oxides on GaN. A change of insulator within one group's values was 0.63 eV off, against 1.03 eV for predicting no change, but among the metal oxides alone it was hardly better than predicting no change. Barriers for electrons failed the same check (1.6 eV off, no better than no change), and oxynitrides, the interface's own dipole and the other properties are unchecked.", "properties": {"barrier for holes": {"bar": "missed, with an error in a change of 0.63 eV, where 0.5 was allowed and predicting no change gives 1.03", "least_change_taken_as_resolved": "0.65 eV"}}, "failed": {"barrier for electrons": "an error in a change of 1.63 eV, against a bar of 0.50 and 1.60 for predicting no change"}}, "known_limit": "Against 12 measured cases on GaN and SiC, ten of this method's conduction edges were within about 0.8 eV, as often high as low. MgO's was about 3 eV too low, and that of an oxide of Al and Ti 1.5 eV too high. So a change in the barrier for electrons between insulators was no better than predicting none.", "caveats": ["By our own rule, a cell is partly crystallised if its cations' strongest Bragg peak is over half a perfect crystal's. Glassy ones have 0.15 to 0.4 of it, and some lie between.", "The hybrid's gaps of these glasses can miss those of real films by about 2 eV either way. Silica's is 9.9 eV against a measured 8.9 (Afanas'ev and Stesmans, 2000), and MgO's barriers on GaN are 2.3 eV for holes and 0.1 for electrons, against a measured 1.2 and 2.8 (Supardan and colleagues, 2019)."], "quench_ps": 13.8, "partly_crystallised": false, "strongest_bragg_peak_of_the_cations": 0.126, "barriers_ev": {"electrons": 4.189, "holes": 0.892}, "r2scan_gap_at_one_k_point_ev": 0.864, "largest_force_left_ev_angstrom": 0.253, "structure_from_learned_potential": {"lattice_angstrom": [[9.567, 5.524, 0.0], [-9.567, 5.524, 0.0], [0.0, 0.0, 49.575]], "sites_fractional": [["Ga", 0.0016, 0.4977, 0.5605], ["Ga", 0.161, 0.8291, 0.5648], ["Ga", 0.0064, 0.9994, 0.5657], ["Ga", 0.1671, 0.3261, 0.5653], ["Ga", 0.3331, 0.6681, 0.5642], ["Ga", 0.3351, 0.157, 0.5677], ["Ga", 0.4967, 0.4988, 0.5663], ["Ga", 0.6611, 0.8381, 0.5662], ["Ga", 0.4969, 0.0006, 0.5639], ["Ga", 0.668, 0.3359, 0.5674], ["Ga", 0.8291, 0.6641, 0.5647], ["Ga", 0.8293, 0.1666, 0.5668], ["N", 0.1651, 0.6654, 0.5521], ["N", 0.3272, 0.993, 0.5517], ["N", 0.1715, 0.1623, 0.553], ["N", 0.3294, 0.4966, 0.5532], ["N", 0.4968, 0.8334, 0.5513], ["N", 0.4973, 0.3298, 0.5543], ["N", 0.6621, 0.6691, 0.5537], ["N", 0.838, 0.0021, 0.5551], ["N", 0.6657, 0.1696, 0.5529], ["N", 0.8349, 0.4991, 0.5524], ["N", 0.9941, 0.8306, 0.5523], ["N", 0.0001, 0.3296, 0.553], ["Ga", 0.1676, 0.6677, 0.5126], ["Ga", 0.3327, 0.9998, 0.5131], ["Ga", 0.168, 0.1656, 0.5136], ["Ga", 0.3331, 0.4993, 0.5136], ["Ga", 0.4999, 0.8336, 0.5128], ["Ga", 0.4992, 0.3322, 0.5144], ["Ga", 0.6654, 0.6672, 0.5139], ["Ga", 0.8342, 0.0002, 0.5143], ["Ga", 0.6667, 0.1676, 0.5137], ["Ga", 0.8322, 0.4994, 0.5129], ["Ga", 0.9992, 0.8332, 0.5132], ["Ga", 0.9999, 0.3315, 0.5131], ["N", 0.0, 0.5, 0.5007], ["N", 0.1667, 0.8333, 0.5007], ["N", 0.0, 0.0, 0.5007], ["N", 0.1667, 0.3333, 0.5007], ["N", 0.3333, 0.6667, 0.5007], ["N", 0.3333, 0.1667, 0.5007], ["N", 0.5, 0.5, 0.5007], ["N", 0.6667, 0.8333, 0.5007], ["N", 0.5, 0.0, 0.5007], ["N", 0.6667, 0.3333, 0.5007], ["N", 0.8333, 0.6667, 0.5007], ["N", 0.8333, 0.1667, 0.5007], ["Ga", 0.0, 0.5, 0.4612], ["Ga", 0.1667, 0.8333, 0.4612], ["Ga", 0.0, 0.0, 0.4612], ["Ga", 0.1667, 0.3333, 0.4612], ["Ga", 0.3333, 0.6667, 0.4612], ["Ga", 0.3333, 0.1667, 0.4612], ["Ga", 0.5, 0.5, 0.4612], ["Ga", 0.6667, 0.8333, 0.4612], ["Ga", 0.5, 0.0, 0.4612], ["Ga", 0.6667, 0.3333, 0.4612], ["Ga", 0.8333, 0.6667, 0.4612], ["Ga", 0.8333, 0.1667, 0.4612], ["N", 0.1667, 0.6667, 0.4483], ["N", 0.3333, 1.0, 0.4483], ["N", 0.1667, 0.1667, 0.4483], ["N", 0.3333, 0.5, 0.4483], ["N", 0.5, 0.8333, 0.4483], ["N", 0.5, 0.3333, 0.4483], ["N", 0.6667, 0.6667, 0.4483], ["N", 0.8333, 1.0, 0.4483], ["N", 0.6667, 0.1667, 0.4483], ["N", 0.8333, 0.5, 0.4483], ["N", 0.0, 0.8333, 0.4483], ["N", 1.0, 0.3333, 0.4483], ["Ga", 0.1667, 0.6667, 0.4088], ["Ga", 0.3333, 1.0, 0.4088], ["Ga", 0.1667, 0.1667, 0.4088], ["Ga", 0.3333, 0.5, 0.4088], ["Ga", 0.5, 0.8333, 0.4088], ["Ga", 0.5, 0.3333, 0.4088], ["Ga", 0.6667, 0.6667, 0.4088], ["Ga", 0.8333, 1.0, 0.4088], ["Ga", 0.6667, 0.1667, 0.4088], ["Ga", 0.8333, 0.5, 0.4088], ["Ga", 0.0, 0.8333, 0.4088], ["Ga", 1.0, 0.3333, 0.4088], ["N", 0.0, 0.5, 0.3959], ["N", 0.1667, 0.8333, 0.3959], ["N", 0.0, 0.0, 0.3959], ["N", 0.1667, 0.3333, 0.3959], ["N", 0.3333, 0.6667, 0.3959], ["N", 0.3333, 0.1667, 0.3959], ["N", 0.5, 0.5, 0.3959], ["N", 0.6667, 0.8333, 0.3959], ["N", 0.5, 0.0, 0.3959], ["N", 0.6667, 0.3333, 0.3959], ["N", 0.8333, 0.6667, 0.3959], ["N", 0.8333, 0.1667, 0.3959], ["Ga", 0.0, 0.5, 0.3564], ["Ga", 0.1667, 0.8333, 0.3564], ["Ga", 0.0, 0.0, 0.3564], ["Ga", 0.1667, 0.3333, 0.3564], ["Ga", 0.3333, 0.6667, 0.3564], ["Ga", 0.3333, 0.1667, 0.3564], ["Ga", 0.5, 0.5, 0.3564], ["Ga", 0.6667, 0.8333, 0.3564], ["Ga", 0.5, 0.0, 0.3564], ["Ga", 0.6667, 0.3333, 0.3564], ["Ga", 0.8333, 0.6667, 0.3564], ["Ga", 0.8333, 0.1667, 0.3564], ["N", 0.1667, 0.6667, 0.3435], ["N", 0.3333, 1.0, 0.3435], ["N", 0.1667, 0.1667, 0.3435], ["N", 0.3333, 0.5, 0.3435], ["N", 0.5, 0.8333, 0.3435], ["N", 0.5, 0.3333, 0.3435], ["N", 0.6667, 0.6667, 0.3435], ["N", 0.8333, 1.0, 0.3435], ["N", 0.6667, 0.1667, 0.3435], ["N", 0.8333, 0.5, 0.3435], ["N", 0.0, 0.8333, 0.3435], ["N", 1.0, 0.3333, 0.3435], ["H", 0.3333, 1.0, 0.3229], ["H", 0.1667, 0.1667, 0.3229], ["H", 0.3333, 0.5, 0.3229], ["H", 0.5, 0.8333, 0.3229], ["H", 0.6667, 0.6667, 0.3229], ["H", 0.6667, 0.1667, 0.3229], ["H", 0.8333, 0.5, 0.3229], ["H", 0.0, 0.8333, 0.3229], ["H", 1.0, 0.3333, 0.3229], ["Ga", 0.0099, 0.5002, 0.0009], ["Ga", 0.1622, 0.8305, 0.001], ["Ga", 0.9977, 0.0032, 0.0012], ["Ga", 0.1609, 0.3286, 0.0008], ["Ga", 0.3359, 0.671, 0.0007], ["Ga", 0.3386, 0.1766, 0.9982], ["Ga", 0.4981, 0.4986, 0.0012], ["Ga", 0.6593, 0.824, 0.0005], ["Ga", 0.5, 0.9942, 0.9987], ["Ga", 0.668, 0.3351, 0.002], ["Ga", 0.8349, 0.6693, 0.0016], ["Ga", 0.8303, 0.1709, 0.0011], ["N", 0.1682, 0.6685, 0.0141], ["N", 0.3323, 0.0021, 0.0101], ["N", 0.1677, 0.1665, 0.0127], ["N", 0.3274, 0.4973, 0.0122], ["N", 0.5018, 0.8322, 0.0144], ["N", 0.503, 0.3347, 0.014], ["N", 0.6677, 0.6638, 0.0143], ["N", 0.8267, 0.9993, 0.0116], ["N", 0.6622, 0.1644, 0.0129], ["N", 0.8405, 0.5028, 0.0121], ["N", 0.9994, 0.838, 0.0134], ["N", 0.9981, 0.3302, 0.0144], ["Ga", 0.1672, 0.6668, 0.0529], ["Ga", 0.3338, 0.001, 0.0513], ["Ga", 0.1676, 0.1669, 0.0524], ["Ga", 0.3324, 0.5, 0.0522], ["Ga", 0.5004, 0.8334, 0.0529], ["Ga", 0.5, 0.3332, 0.0529], ["Ga", 0.6668, 0.6663, 0.0531], ["Ga", 0.8318, 0.9996, 0.0521], ["Ga", 0.6656, 0.1655, 0.0525], ["Ga", 0.8348, 0.5006, 0.0524], ["Ga", 0.0002, 0.8341, 0.0529], ["Ga", 0.0, 0.333, 0.0532], ["N", 0.0, 0.5, 0.0653], ["N", 0.1667, 0.8333, 0.0653], ["N", 0.0, 0.0, 0.0653], ["N", 0.1667, 0.3333, 0.0653], ["N", 0.3333, 0.6667, 0.0653], ["N", 0.3333, 0.1667, 0.0653], ["N", 0.5, 0.5, 0.0653], ["N", 0.6667, 0.8333, 0.0653], ["N", 0.5, 0.0, 0.0653], ["N", 0.6667, 0.3333, 0.0653], ["N", 0.8333, 0.6667, 0.0653], ["N", 0.8333, 0.1667, 0.0653], ["Ga", 0.0, 0.5, 0.1048], ["Ga", 0.1667, 0.8333, 0.1048], ["Ga", 0.0, 0.0, 0.1048], ["Ga", 0.1667, 0.3333, 0.1048], ["Ga", 0.3333, 0.6667, 0.1048], ["Ga", 0.3333, 0.1667, 0.1048], ["Ga", 0.5, 0.5, 0.1048], ["Ga", 0.6667, 0.8333, 0.1048], ["Ga", 0.5, 0.0, 0.1048], ["Ga", 0.6667, 0.3333, 0.1048], ["Ga", 0.8333, 0.6667, 0.1048], ["Ga", 0.8333, 0.1667, 0.1048], ["N", 0.1667, 0.6667, 0.1177], ["N", 0.3333, 1.0, 0.1177], ["N", 0.1667, 0.1667, 0.1177], ["N", 0.3333, 0.5, 0.1177], ["N", 0.5, 0.8333, 0.1177], ["N", 0.5, 0.3333, 0.1177], ["N", 0.6667, 0.6667, 0.1177], ["N", 0.8333, 1.0, 0.1177], ["N", 0.6667, 0.1667, 0.1177], ["N", 0.8333, 0.5, 0.1177], ["N", 0.0, 0.8333, 0.1177], ["N", 1.0, 0.3333, 0.1177], ["Ga", 0.1667, 0.6667, 0.1572], ["Ga", 0.3333, 1.0, 0.1572], ["Ga", 0.1667, 0.1667, 0.1572], ["Ga", 0.3333, 0.5, 0.1572], ["Ga", 0.5, 0.8333, 0.1572], ["Ga", 0.5, 0.3333, 0.1572], ["Ga", 0.6667, 0.6667, 0.1572], ["Ga", 0.8333, 1.0, 0.1572], ["Ga", 0.6667, 0.1667, 0.1572], ["Ga", 0.8333, 0.5, 0.1572], ["Ga", 0.0, 0.8333, 0.1572], ["Ga", 1.0, 0.3333, 0.1572], ["N", 0.0, 0.5, 0.1701], ["N", 0.1667, 0.8333, 0.1701], ["N", 0.0, 0.0, 0.1701], ["N", 0.1667, 0.3333, 0.1701], ["N", 0.3333, 0.6667, 0.1701], ["N", 0.3333, 0.1667, 0.1701], ["N", 0.5, 0.5, 0.1701], ["N", 0.6667, 0.8333, 0.1701], ["N", 0.5, 0.0, 0.1701], ["N", 0.6667, 0.3333, 0.1701], ["N", 0.8333, 0.6667, 0.1701], ["N", 0.8333, 0.1667, 0.1701], ["Ga", 0.0, 0.5, 0.2096], ["Ga", 0.1667, 0.8333, 0.2096], ["Ga", 0.0, 0.0, 0.2096], ["Ga", 0.1667, 0.3333, 0.2096], ["Ga", 0.3333, 0.6667, 0.2096], ["Ga", 0.3333, 0.1667, 0.2096], ["Ga", 0.5, 0.5, 0.2096], ["Ga", 0.6667, 0.8333, 0.2096], ["Ga", 0.5, 0.0, 0.2096], ["Ga", 0.6667, 0.3333, 0.2096], ["Ga", 0.8333, 0.6667, 0.2096], ["Ga", 0.8333, 0.1667, 0.2096], ["N", 0.1667, 0.6667, 0.2225], ["N", 0.3333, 1.0, 0.2225], ["N", 0.1667, 0.1667, 0.2225], ["N", 0.3333, 0.5, 0.2225], ["N", 0.5, 0.8333, 0.2225], ["N", 0.5, 0.3333, 0.2225], ["N", 0.6667, 0.6667, 0.2225], ["N", 0.8333, 1.0, 0.2225], ["N", 0.6667, 0.1667, 0.2225], ["N", 0.8333, 0.5, 0.2225], ["N", 0.0, 0.8333, 0.2225], ["N", 1.0, 0.3333, 0.2225], ["H", 0.3333, 1.0, 0.243], ["H", 0.1667, 0.1667, 0.243], ["H", 0.3333, 0.5, 0.243], ["H", 0.5, 0.8333, 0.243], ["H", 0.6667, 0.6667, 0.243], ["H", 0.6667, 0.1667, 0.243], ["H", 0.8333, 0.5, 0.243], ["H", 0.0, 0.8333, 0.243], ["H", 1.0, 0.3333, 0.243], ["Mg", 0.6924, 0.464, 0.9301], ["B", 0.0439, 0.0316, 0.9074], ["O", 0.6407, 0.1422, 0.6889], ["O", 0.4189, 0.4569, 0.7907], ["O", 0.6526, 0.6443, 0.9263], ["O", 0.6045, 0.4194, 0.6822], ["N", 0.2503, 0.2396, 0.8139], ["B", 0.8122, 0.4418, 0.8759], ["O", 0.1476, 0.3773, 0.8309], ["O", 0.9848, 0.0191, 0.9635], ["B", 0.7138, 0.2669, 0.7864], ["B", 0.0369, 0.6205, 0.8192], ["B", 0.7184, 0.6592, 0.7841], ["Mg", 0.4664, 0.5098, 0.7502], ["B", 0.1995, 0.2959, 0.8353], ["O", 0.7266, 0.1544, 0.7808], ["B", 0.1955, 0.1285, 0.8652], ["B", 0.0569, 0.1438, 0.9498], ["B", 0.7894, 0.4434, 0.7466], ["O", 0.1774, 0.4336, 0.7055], ["O", 0.1337, 0.0345, 0.6885], ["O", 0.3915, 0.6807, 0.8359], ["O", 0.1242, 0.2114, 0.7238], ["B", 0.2647, 0.1161, 0.818], ["B", 0.5956, 0.635, 0.9516], ["Mg", 0.0694, 0.8706, 0.86], ["O", 0.708, 0.528, 0.6412], ["Mg", 0.5011, 0.5206, 0.9001], ["O", 0.2009, 0.2507, 0.8622], ["O", 0.152, 0.8591, 0.7511], ["O", 0.8507, 0.2471, 0.9637], ["Mg", 0.8185, 0.8357, 0.9411], ["O", 0.5152, 0.9658, 0.963], ["B", 0.0041, 0.9517, 0.7024], ["O", 0.8612, 0.6926, 0.9627], ["Mg", 0.8277, 0.7121, 0.661], ["B", 0.1608, 0.1414, 0.67], ["O", 0.8139, 0.2031, 0.6019], ["Mg", 0.046, 0.4476, 0.8492], ["O", 0.7784, 0.0328, 0.6827], ["B", 0.5434, 0.9176, 0.6121], ["B", 0.3966, 0.8734, 0.6539], ["O", 0.3415, 0.9528, 0.6426], ["Mg", 0.0128, 0.7072, 0.7238], ["O", 0.2291, 0.3123, 0.7659], ["N", 0.6829, 0.7945, 0.6608], ["B", 0.7285, 0.517, 0.613], ["O", 0.003, 0.812, 0.6407], ["O", 0.1186, 0.4628, 0.6109], ["O", 0.3249, 0.5093, 0.633], ["B", 0.9426, 0.642, 0.9006], ["O", 0.661, 0.6558, 0.76], ["O", 0.6906, 0.2917, 0.8124], ["B", 0.2995, 0.7024, 0.8208], ["B", 0.2926, 0.3286, 0.7905], ["N", 0.479, 0.9925, 0.6016], ["B", 0.7227, 0.1121, 0.6731], ["B", 0.2614, 0.5543, 0.6147], ["O", 0.4925, 0.5019, 0.603], ["B", 0.4115, 0.8462, 0.9504], ["O", 0.0579, 0.9798, 0.605], ["O", 0.1687, 0.2609, 0.6771], ["N", 0.317, 0.0973, 0.6058], ["O", 0.0336, 0.7237, 0.8834], ["B", 0.9829, 0.7056, 0.9526], ["B", 0.3829, 0.0199, 0.6156], ["O", 0.3533, 0.2437, 0.9634], ["O", 0.7426, 0.159, 0.6473], ["O", 0.2966, 0.0467, 0.8013], ["O", 0.688, 0.3393, 0.9643], ["O", 0.3876, 0.5918, 0.7288], ["O", 0.9812, 0.2505, 0.6361], ["O", 0.1078, 0.7668, 0.9653], ["O", 0.4849, 0.3671, 0.9234], ["O", 0.6511, 0.5852, 0.8067], ["B", 0.9079, 0.3595, 0.9092], ["O", 0.7269, 0.4051, 0.8544], ["B", 0.1904, 0.0791, 0.6176], ["O", 0.9251, 0.9148, 0.9104], ["O", 0.1305, 0.038, 0.8863], ["O", 0.2222, 0.6578, 0.7143], ["O", 0.1615, 0.6424, 0.8324], ["O", 0.1865, 0.1084, 0.6446], ["B", 0.8452, 0.2019, 0.6279], ["O", 0.6939, 0.1043, 0.733], ["O", 0.1389, 0.7843, 0.6917], ["O", 0.9162, 0.5448, 0.7457], ["B", 0.6186, 0.1359, 0.7165], ["N", 0.9215, 0.4925, 0.8237], ["O", 0.6506, 0.7671, 0.9642], ["O", 0.4557, 0.3417, 0.7361], ["O", 0.893, 0.9018, 0.6839], ["O", 0.8009, 0.5376, 0.895], ["O", 0.7841, 0.3274, 0.9248], ["Mg", 0.2408, 0.8694, 0.7856], ["O", 0.8318, 0.6126, 0.6946], ["B", 0.7801, 0.3996, 0.8286], ["O", 0.0596, 0.4816, 0.9649], ["N", 0.5069, 0.8662, 0.6402], ["B", 0.946, 0.7796, 0.8092], ["B", 0.2714, 0.5624, 0.717], ["B", 0.4264, 0.4762, 0.6267], ["B", 0.0435, 0.8415, 0.6148], ["B", 0.4184, 0.595, 0.8514], ["O", 0.1063, 0.7869, 0.6003], ["O", 0.4591, 0.4153, 0.6479], ["B", 0.1602, 0.3059, 0.7032], ["O", 0.9414, 0.8383, 0.8316], ["O", 0.2306, 0.0628, 0.8457], ["O", 0.8602, 0.7596, 0.7862], ["N", 0.9847, 0.8955, 0.7276], ["O", 0.9799, 0.6395, 0.9285], ["B", 0.0109, 0.348, 0.9526], ["O", 0.6822, 0.3883, 0.6029], ["B", 0.5118, 0.5196, 0.8124], ["O", 0.6384, 0.8899, 0.6006], ["O", 0.0475, 0.7367, 0.8052], ["O", 0.7127, 0.3538, 0.7666], ["Mg", 0.1669, 0.9111, 0.6634], ["B", 0.4432, 0.3644, 0.9497], ["B", 0.0798, 0.3229, 0.6168], ["B", 0.2366, 0.7472, 0.6946], ["O", 0.137, 0.2636, 0.6011], ["Mg", 0.8162, 0.8518, 0.7522], ["O", 0.3479, 0.7126, 0.965], ["O", 0.16, 0.0779, 0.757], ["O", 0.4681, 0.5145, 0.8379], ["O", 0.3293, 0.772, 0.7982], ["O", 0.3527, 0.8028, 0.6773], ["B", 0.1704, 0.1992, 0.7488], ["O", 0.0103, 0.3537, 0.9242], ["O", 0.6935, 0.4104, 0.723], ["B", 0.7351, 0.0822, 0.7586], ["O", 0.4126, 0.5864, 0.8781], ["B", 0.1068, 0.9476, 0.7453], ["O", 0.3302, 0.6738, 0.601], ["B", 0.5873, 0.8159, 0.6498], ["B", 0.5374, 0.2963, 0.7287], ["B", 0.7684, 0.2954, 0.9517], ["O", 0.8078, 0.6443, 0.6013], ["B", 0.7196, 0.4896, 0.6988], ["O", 0.094, 0.1496, 0.9239], ["B", 0.5876, 0.4484, 0.6563], ["Mg", 0.184, 0.6632, 0.9404], ["N", 0.5073, 0.5018, 0.9637], ["O", 0.347, 0.8329, 0.9273], ["B", 0.782, 0.9162, 0.6761], ["N", 0.9144, 0.4022, 0.8826], ["O", 0.085, 0.2726, 0.963], ["O", 0.5171, 0.1656, 0.725], ["O", 0.7835, 0.996, 0.7606]]}, "structure_after_r2scan": {"lattice_angstrom": [[9.567, 5.524, 0.0], [-9.567, 5.524, 0.0], [0.0, 0.0, 49.575]], "sites_fractional": [["Ga", 0.0042, 0.4985, 0.562], ["Ga", 0.1624, 0.8305, 0.5653], ["Ga", 0.0086, 0.0014, 0.5664], ["Ga", 0.1684, 0.3281, 0.565], ["Ga", 0.336, 0.6715, 0.5641], ["Ga", 0.337, 0.159, 0.5684], ["Ga", 0.4982, 0.5006, 0.567], ["Ga", 0.6635, 0.841, 0.5665], ["Ga", 0.4986, 0.0029, 0.5646], ["Ga", 0.6709, 0.3396, 0.5685], ["Ga", 0.8314, 0.6669, 0.5652], ["Ga", 0.8309, 0.1685, 0.5671], ["N", 0.1665, 0.6668, 0.5524], ["N", 0.3286, 0.9949, 0.552], ["N", 0.1735, 0.1637, 0.5532], ["N", 0.3316, 0.4991, 0.5532], ["N", 0.4995, 0.8366, 0.5513], ["N", 0.4996, 0.3321, 0.5547], ["N", 0.6635, 0.6707, 0.5539], ["N", 0.8406, 0.0046, 0.555], ["N", 0.6677, 0.1726, 0.5532], ["N", 0.8379, 0.5016, 0.5529], ["N", 0.9964, 0.833, 0.5524], ["N", 0.0017, 0.3311, 0.5527], ["Ga", 0.1673, 0.6676, 0.5129], ["Ga", 0.3329, 0.9999, 0.5134], ["Ga", 0.1682, 0.1656, 0.5139], ["Ga", 0.3335, 0.4996, 0.5138], ["Ga", 0.5003, 0.8342, 0.5129], ["Ga", 0.4995, 0.3324, 0.5148], ["Ga", 0.6655, 0.6674, 0.5142], ["Ga", 0.8347, 0.0007, 0.5145], ["Ga", 0.6669, 0.1682, 0.5141], ["Ga", 0.8327, 0.4996, 0.5134], ["Ga", 0.9994, 0.8335, 0.5134], ["Ga", 1.0, 0.3321, 0.5132], ["N", 0.0, 0.5, 0.5007], ["N", 0.1667, 0.8333, 0.5007], ["N", 0.0, 0.0, 0.5007], ["N", 0.1667, 0.3333, 0.5007], ["N", 0.3333, 0.6667, 0.5007], ["N", 0.3333, 0.1667, 0.5007], ["N", 0.5, 0.5, 0.5007], ["N", 0.6667, 0.8333, 0.5007], ["N", 0.5, 0.0, 0.5007], ["N", 0.6667, 0.3333, 0.5007], ["N", 0.8333, 0.6667, 0.5007], ["N", 0.8333, 0.1667, 0.5007], ["Ga", 0.0, 0.5, 0.4612], ["Ga", 0.1667, 0.8333, 0.4612], ["Ga", 0.0, 0.0, 0.4612], ["Ga", 0.1667, 0.3333, 0.4612], ["Ga", 0.3333, 0.6667, 0.4612], ["Ga", 0.3333, 0.1667, 0.4612], ["Ga", 0.5, 0.5, 0.4612], ["Ga", 0.6667, 0.8333, 0.4612], ["Ga", 0.5, 0.0, 0.4612], ["Ga", 0.6667, 0.3333, 0.4612], ["Ga", 0.8333, 0.6667, 0.4612], ["Ga", 0.8333, 0.1667, 0.4612], ["N", 0.1667, 0.6667, 0.4483], ["N", 0.3333, 1.0, 0.4483], ["N", 0.1667, 0.1667, 0.4483], ["N", 0.3333, 0.5, 0.4483], ["N", 0.5, 0.8333, 0.4483], ["N", 0.5, 0.3333, 0.4483], ["N", 0.6667, 0.6667, 0.4483], ["N", 0.8333, 1.0, 0.4483], ["N", 0.6667, 0.1667, 0.4483], ["N", 0.8333, 0.5, 0.4483], ["N", 0.0, 0.8333, 0.4483], ["N", 1.0, 0.3333, 0.4483], ["Ga", 0.1667, 0.6667, 0.4088], ["Ga", 0.3333, 1.0, 0.4088], ["Ga", 0.1667, 0.1667, 0.4088], ["Ga", 0.3333, 0.5, 0.4088], ["Ga", 0.5, 0.8333, 0.4088], ["Ga", 0.5, 0.3333, 0.4088], ["Ga", 0.6667, 0.6667, 0.4088], ["Ga", 0.8333, 1.0, 0.4088], ["Ga", 0.6667, 0.1667, 0.4088], ["Ga", 0.8333, 0.5, 0.4088], ["Ga", 0.0, 0.8333, 0.4088], ["Ga", 1.0, 0.3333, 0.4088], ["N", 0.0, 0.5, 0.3959], ["N", 0.1667, 0.8333, 0.3959], ["N", 0.0, 0.0, 0.3959], ["N", 0.1667, 0.3333, 0.3959], ["N", 0.3333, 0.6667, 0.3959], ["N", 0.3333, 0.1667, 0.3959], ["N", 0.5, 0.5, 0.3959], ["N", 0.6667, 0.8333, 0.3959], ["N", 0.5, 0.0, 0.3959], ["N", 0.6667, 0.3333, 0.3959], ["N", 0.8333, 0.6667, 0.3959], ["N", 0.8333, 0.1667, 0.3959], ["Ga", 0.0, 0.5, 0.3564], ["Ga", 0.1667, 0.8333, 0.3564], ["Ga", 0.0, 0.0, 0.3564], ["Ga", 0.1667, 0.3333, 0.3564], ["Ga", 0.3333, 0.6667, 0.3564], ["Ga", 0.3333, 0.1667, 0.3564], ["Ga", 0.5, 0.5, 0.3564], ["Ga", 0.6667, 0.8333, 0.3564], ["Ga", 0.5, 0.0, 0.3564], ["Ga", 0.6667, 0.3333, 0.3564], ["Ga", 0.8333, 0.6667, 0.3564], ["Ga", 0.8333, 0.1667, 0.3564], ["N", 0.1667, 0.6667, 0.3435], ["N", 0.3333, 1.0, 0.3435], ["N", 0.1667, 0.1667, 0.3435], ["N", 0.3333, 0.5, 0.3435], ["N", 0.5, 0.8333, 0.3435], ["N", 0.5, 0.3333, 0.3435], ["N", 0.6667, 0.6667, 0.3435], ["N", 0.8333, 1.0, 0.3435], ["N", 0.6667, 0.1667, 0.3435], ["N", 0.8333, 0.5, 0.3435], ["N", 0.0, 0.8333, 0.3435], ["N", 1.0, 0.3333, 0.3435], ["H", 0.3333, 1.0, 0.3229], ["H", 0.1667, 0.1667, 0.3229], ["H", 0.3333, 0.5, 0.3229], ["H", 0.5, 0.8333, 0.3229], ["H", 0.6667, 0.6667, 0.3229], ["H", 0.6667, 0.1667, 0.3229], ["H", 0.8333, 0.5, 0.3229], ["H", 0.0, 0.8333, 0.3229], ["H", 1.0, 0.3333, 0.3229], ["Ga", 0.0111, 0.501, 0.0004], ["Ga", 0.1642, 0.8323, 0.001], ["Ga", 0.9983, 0.0039, 0.001], ["Ga", 0.1621, 0.3299, 0.0006], ["Ga", 0.3365, 0.6722, 0.0], ["Ga", 0.3394, 0.1782, 0.9978], ["Ga", 0.4992, 0.4997, 0.0], ["Ga", 0.6602, 0.824, 0.9991], ["Ga", 0.501, 0.9958, 0.9988], ["Ga", 0.6687, 0.3365, 0.0008], ["Ga", 0.8373, 0.6709, 0.0012], ["Ga", 0.8313, 0.1724, 0.0006], ["N", 0.1694, 0.6693, 0.0141], ["N", 0.3338, 0.0042, 0.0104], ["N", 0.1686, 0.1677, 0.0127], ["N", 0.3289, 0.4989, 0.012], ["N", 0.5034, 0.8329, 0.0141], ["N", 0.5044, 0.3363, 0.0136], ["N", 0.6689, 0.6644, 0.0138], ["N", 0.8268, 0.0, 0.0114], ["N", 0.6637, 0.1666, 0.0127], ["N", 0.8413, 0.5033, 0.0119], ["N", 0.0011, 0.8396, 0.0137], ["N", 0.9991, 0.3309, 0.0144], ["Ga", 0.1674, 0.6668, 0.0527], ["Ga", 0.3339, 0.0014, 0.0511], ["Ga", 0.1677, 0.1671, 0.0522], ["Ga", 0.3326, 0.5002, 0.0519], ["Ga", 0.5007, 0.8333, 0.0525], ["Ga", 0.5004, 0.3336, 0.0524], ["Ga", 0.6667, 0.6664, 0.0526], ["Ga", 0.8313, 0.9995, 0.0517], ["Ga", 0.6657, 0.1661, 0.0522], ["Ga", 0.8348, 0.5006, 0.052], ["Ga", 0.0003, 0.8343, 0.0528], ["Ga", 0.0001, 0.3331, 0.053], ["N", 0.0, 0.5, 0.0653], ["N", 0.1667, 0.8333, 0.0653], ["N", 0.0, 0.0, 0.0653], ["N", 0.1667, 0.3333, 0.0653], ["N", 0.3333, 0.6667, 0.0653], ["N", 0.3333, 0.1667, 0.0653], ["N", 0.5, 0.5, 0.0653], ["N", 0.6667, 0.8333, 0.0653], ["N", 0.5, 0.0, 0.0653], ["N", 0.6667, 0.3333, 0.0653], ["N", 0.8333, 0.6667, 0.0653], ["N", 0.8333, 0.1667, 0.0653], ["Ga", 0.0, 0.5, 0.1048], ["Ga", 0.1667, 0.8333, 0.1048], ["Ga", 0.0, 0.0, 0.1048], ["Ga", 0.1667, 0.3333, 0.1048], ["Ga", 0.3333, 0.6667, 0.1048], ["Ga", 0.3333, 0.1667, 0.1048], ["Ga", 0.5, 0.5, 0.1048], ["Ga", 0.6667, 0.8333, 0.1048], ["Ga", 0.5, 0.0, 0.1048], ["Ga", 0.6667, 0.3333, 0.1048], ["Ga", 0.8333, 0.6667, 0.1048], ["Ga", 0.8333, 0.1667, 0.1048], ["N", 0.1667, 0.6667, 0.1177], ["N", 0.3333, 1.0, 0.1177], ["N", 0.1667, 0.1667, 0.1177], ["N", 0.3333, 0.5, 0.1177], ["N", 0.5, 0.8333, 0.1177], ["N", 0.5, 0.3333, 0.1177], ["N", 0.6667, 0.6667, 0.1177], ["N", 0.8333, 1.0, 0.1177], ["N", 0.6667, 0.1667, 0.1177], ["N", 0.8333, 0.5, 0.1177], ["N", 0.0, 0.8333, 0.1177], ["N", 1.0, 0.3333, 0.1177], ["Ga", 0.1667, 0.6667, 0.1572], ["Ga", 0.3333, 1.0, 0.1572], ["Ga", 0.1667, 0.1667, 0.1572], ["Ga", 0.3333, 0.5, 0.1572], ["Ga", 0.5, 0.8333, 0.1572], ["Ga", 0.5, 0.3333, 0.1572], ["Ga", 0.6667, 0.6667, 0.1572], ["Ga", 0.8333, 1.0, 0.1572], ["Ga", 0.6667, 0.1667, 0.1572], ["Ga", 0.8333, 0.5, 0.1572], ["Ga", 0.0, 0.8333, 0.1572], ["Ga", 1.0, 0.3333, 0.1572], ["N", 0.0, 0.5, 0.1701], ["N", 0.1667, 0.8333, 0.1701], ["N", 0.0, 0.0, 0.1701], ["N", 0.1667, 0.3333, 0.1701], ["N", 0.3333, 0.6667, 0.1701], ["N", 0.3333, 0.1667, 0.1701], ["N", 0.5, 0.5, 0.1701], ["N", 0.6667, 0.8333, 0.1701], ["N", 0.5, 0.0, 0.1701], ["N", 0.6667, 0.3333, 0.1701], ["N", 0.8333, 0.6667, 0.1701], ["N", 0.8333, 0.1667, 0.1701], ["Ga", 0.0, 0.5, 0.2096], ["Ga", 0.1667, 0.8333, 0.2096], ["Ga", 0.0, 0.0, 0.2096], ["Ga", 0.1667, 0.3333, 0.2096], ["Ga", 0.3333, 0.6667, 0.2096], ["Ga", 0.3333, 0.1667, 0.2096], ["Ga", 0.5, 0.5, 0.2096], ["Ga", 0.6667, 0.8333, 0.2096], ["Ga", 0.5, 0.0, 0.2096], ["Ga", 0.6667, 0.3333, 0.2096], ["Ga", 0.8333, 0.6667, 0.2096], ["Ga", 0.8333, 0.1667, 0.2096], ["N", 0.1667, 0.6667, 0.2225], ["N", 0.3333, 1.0, 0.2225], ["N", 0.1667, 0.1667, 0.2225], ["N", 0.3333, 0.5, 0.2225], ["N", 0.5, 0.8333, 0.2225], ["N", 0.5, 0.3333, 0.2225], ["N", 0.6667, 0.6667, 0.2225], ["N", 0.8333, 1.0, 0.2225], ["N", 0.6667, 0.1667, 0.2225], ["N", 0.8333, 0.5, 0.2225], ["N", 0.0, 0.8333, 0.2225], ["N", 1.0, 0.3333, 0.2225], ["H", 0.3333, 1.0, 0.243], ["H", 0.1667, 0.1667, 0.243], ["H", 0.3333, 0.5, 0.243], ["H", 0.5, 0.8333, 0.243], ["H", 0.6667, 0.6667, 0.243], ["H", 0.6667, 0.1667, 0.243], ["H", 0.8333, 0.5, 0.243], ["H", 0.0, 0.8333, 0.243], ["H", 1.0, 0.3333, 0.243], ["Mg", 0.6851, 0.4648, 0.9257], ["B", 0.0763, 0.0301, 0.9105], ["O", 0.6559, 0.1598, 0.6891], ["O", 0.454, 0.4746, 0.7997], ["O", 0.6689, 0.6414, 0.9268], ["O", 0.6191, 0.448, 0.6843], ["N", 0.2892, 0.2492, 0.82], ["B", 0.8307, 0.4494, 0.8751], ["O", 0.1775, 0.3696, 0.8412], ["O", 0.9867, 0.0214, 0.9638], ["B", 0.7412, 0.2783, 0.7859], ["B", 0.0655, 0.6242, 0.8204], ["B", 0.7468, 0.6809, 0.7913], ["Mg", 0.4911, 0.5272, 0.7579], ["B", 0.2454, 0.3027, 0.8425], ["O", 0.7521, 0.1646, 0.7804], ["B", 0.2514, 0.1357, 0.8712], ["B", 0.0627, 0.1455, 0.9503], ["B", 0.8193, 0.4615, 0.7466], ["O", 0.2383, 0.4734, 0.7036], ["O", 0.1459, 0.0478, 0.6896], ["O", 0.4228, 0.6838, 0.835], ["O", 0.1941, 0.2619, 0.7267], ["B", 0.3012, 0.1237, 0.8224], ["B", 0.6016, 0.6332, 0.9503], ["Mg", 0.1127, 0.8776, 0.8631], ["O", 0.7181, 0.5442, 0.6422], ["Mg", 0.4306, 0.4446, 0.8905], ["O", 0.2804, 0.2708, 0.87], ["O", 0.1817, 0.8779, 0.7528], ["O", 0.8516, 0.2502, 0.9636], ["Mg", 0.8249, 0.8295, 0.9395], ["O", 0.5141, 0.9715, 0.9631], ["B", 0.0201, 0.9693, 0.7053], ["O", 0.8743, 0.7018, 0.9636], ["Mg", 0.8413, 0.7313, 0.6627], ["B", 0.1732, 0.1554, 0.6714], ["O", 0.8278, 0.2223, 0.6015], ["Mg", 0.0696, 0.4516, 0.8513], ["O", 0.8006, 0.0579, 0.6821], ["B", 0.5541, 0.9305, 0.6126], ["B", 0.4136, 0.8891, 0.6551], ["O", 0.3533, 0.9645, 0.6439], ["Mg", 0.0411, 0.7321, 0.7263], ["O", 0.2784, 0.3322, 0.7719], ["N", 0.7056, 0.819, 0.6612], ["B", 0.7346, 0.5291, 0.614], ["O", 0.0172, 0.8231, 0.6421], ["O", 0.1267, 0.4744, 0.6085], ["O", 0.3261, 0.5157, 0.6328], ["B", 0.9595, 0.6449, 0.9009], ["O", 0.6857, 0.6713, 0.7674], ["O", 0.7151, 0.3033, 0.8116], ["B", 0.3278, 0.7086, 0.8212], ["B", 0.3329, 0.3425, 0.7972], ["N", 0.4856, 0.0017, 0.6022], ["B", 0.7386, 0.1319, 0.6731], ["B", 0.2685, 0.5647, 0.6142], ["O", 0.4949, 0.5062, 0.6036], ["B", 0.4131, 0.8514, 0.9502], ["O", 0.0637, 0.9854, 0.6057], ["O", 0.1883, 0.2774, 0.6787], ["N", 0.3219, 0.1037, 0.6067], ["O", 0.0589, 0.7182, 0.8841], ["B", 0.9938, 0.7129, 0.953], ["B", 0.3909, 0.0295, 0.6167], ["O", 0.3518, 0.2432, 0.9631], ["O", 0.7529, 0.1762, 0.647], ["O", 0.3252, 0.055, 0.8042], ["O", 0.6868, 0.3401, 0.9632], ["O", 0.4119, 0.6102, 0.7368], ["O", 0.9919, 0.2707, 0.6362], ["O", 0.12, 0.7752, 0.9653], ["O", 0.4745, 0.362, 0.922], ["O", 0.6838, 0.6181, 0.8154], ["B", 0.9142, 0.3601, 0.9091], ["O", 0.7488, 0.416, 0.8532], ["B", 0.196, 0.087, 0.6189], ["O", 0.9636, 0.9076, 0.9131], ["O", 0.1743, 0.0422, 0.891], ["O", 0.2615, 0.6848, 0.7174], ["O", 0.1903, 0.6403, 0.8326], ["O", 0.1907, 0.1213, 0.6452], ["B", 0.8557, 0.2202, 0.628], ["O", 0.7141, 0.1191, 0.7326], ["O", 0.1613, 0.7959, 0.6936], ["O", 0.9464, 0.5617, 0.7451], ["B", 0.6388, 0.1544, 0.7171], ["N", 0.9494, 0.496, 0.8239], ["O", 0.655, 0.7675, 0.9632], ["O", 0.4887, 0.3669, 0.7408], ["O", 0.9038, 0.9168, 0.6882], ["O", 0.8196, 0.5447, 0.8942], ["O", 0.7888, 0.3297, 0.924], ["Mg", 0.2692, 0.8812, 0.7873], ["O", 0.8501, 0.6361, 0.6958], ["B", 0.8064, 0.4083, 0.8282], ["O", 0.0636, 0.4831, 0.9649], ["N", 0.523, 0.8828, 0.6407], ["B", 0.9827, 0.7959, 0.8133], ["B", 0.3111, 0.59, 0.7207], ["B", 0.4316, 0.4867, 0.6276], ["B", 0.0511, 0.8488, 0.6158], ["B", 0.4252, 0.6031, 0.8554], ["O", 0.1095, 0.7912, 0.6008], ["O", 0.4704, 0.4367, 0.6497], ["B", 0.2104, 0.3409, 0.7045], ["O", 0.9872, 0.8609, 0.8354], ["O", 0.2753, 0.07, 0.8503], ["O", 0.8908, 0.7754, 0.7914], ["N", 0.0142, 0.9208, 0.7309], ["O", 0.9904, 0.6447, 0.9293], ["B", 0.0133, 0.3488, 0.9527], ["O", 0.6865, 0.4001, 0.6037], ["B", 0.5458, 0.5401, 0.8213], ["O", 0.6489, 0.9053, 0.6], ["O", 0.0784, 0.7465, 0.8084], ["O", 0.7459, 0.3676, 0.7661], ["Mg", 0.18, 0.9204, 0.6657], ["B", 0.4399, 0.3638, 0.9488], ["B", 0.0871, 0.3351, 0.6161], ["B", 0.2637, 0.7648, 0.697], ["O", 0.1399, 0.2705, 0.6009], ["Mg", 0.8437, 0.8627, 0.7567], ["O", 0.3509, 0.7162, 0.9645], ["O", 0.2124, 0.106, 0.757], ["O", 0.4989, 0.5273, 0.8476], ["O", 0.3583, 0.7838, 0.7994], ["O", 0.3759, 0.8204, 0.6787], ["B", 0.2311, 0.2334, 0.7512], ["O", 0.0135, 0.3508, 0.9245], ["O", 0.7183, 0.4324, 0.7239], ["B", 0.7562, 0.0924, 0.7578], ["O", 0.3815, 0.5819, 0.8807], ["B", 0.1433, 0.9724, 0.7469], ["O", 0.3419, 0.6848, 0.6008], ["B", 0.6071, 0.8369, 0.6508], ["B", 0.5663, 0.3201, 0.7315], ["B", 0.7698, 0.2985, 0.9509], ["O", 0.8134, 0.6556, 0.6017], ["B", 0.7379, 0.514, 0.7004], ["O", 0.1087, 0.1515, 0.925], ["B", 0.5995, 0.4706, 0.6582], ["Mg", 0.1893, 0.6663, 0.939], ["N", 0.5059, 0.5007, 0.9626], ["O", 0.3515, 0.8389, 0.9269], ["B", 0.8015, 0.9381, 0.6776], ["N", 0.9266, 0.4038, 0.8826], ["O", 0.0868, 0.2732, 0.9633], ["O", 0.5417, 0.189, 0.7262], ["O", 0.801, 0.0032, 0.7588]]}, "definitions": "The barrier for holes is the channel's valence edge less the insulator's, and that for electrons is the insulator's conduction edge less the channel's. By our own rule, the glass's valence edge passes over one filled level for every 20 anions, which in oxides usually puts it 0.2 to 0.7 eV under the highest, and with nitrogen can put it further. Its conduction edge passes over up to as many empty levels that are spread over fewer than ten atoms.", "run_times": ["r²SCAN and HSE06 on the channel's crystal (4 atoms): 11 s on 16 vCPUs (Intel Xeon).", "melt, quench and vibrations of the glass with PET-MAD, 6 runs (140 atoms): 2,508 to 3,139 s each on 4 vCPUs (AMD EPYC).", "r²SCAN relaxation of the glass in the DFT code, 6 runs (140 atoms): 161 to 711 s each on 16 vCPUs (AMD EPYC, Intel Xeon).", "levels of the glass in the DFT code, once with HSE06 and twice with dielectric-dependent PBE0, 6 runs (140 atoms): 285 to 620 s each on 16 vCPUs (AMD EPYC, Intel Xeon).", "melt and quench of the insulator on the channel with PET-MAD, 10 runs (319 atoms): 1,240 to 3,210 s each on 16 vCPUs (AMD EPYC, Intel Xeon).", "r²SCAN relaxation of the stack in the DFT code, 10 runs (409 atoms): 488 to 840 s each on 16 vCPUs (AMD EPYC)."]}